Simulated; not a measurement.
{"material": "P4/mmm TaRu(111) on Pm-3m NdB₆(111)", "family": "joints between two conductors", "design": {"substrate": "NdB6", "film": "TaRu", "fit": 1}, "method": "One abrupt interface between two stoichiometric slabs in vacuum, at 0 K, with the film strained to the substrate. Indices are on the axes of each space group's standard setting. Each crystal was relaxed beforehand in r²SCAN+rVV10 in VASP. The learned potential PET-MAD ranked its faces and endings, and with D3 chose the arrangement, and but for magnetic metals and some other magnets set the film's thinning and inner displacements and each slab's far face, which DFT holds as they are. r²SCAN+rVV10 in our DFT code (PAW, 480 eV, dipole correction) relaxed up to 6 Å on each side of the interface, and the same atoms of each slab alone, for up to three pairs of endings. The values are those of the pair with the highest work of separation less the cost of its two cuts, which is the potential's less what the bare slabs gain in DFT.", "check_against_measurements": {"summary": "The works were compared with published values for 30 pairs. The 6 pairs of solid elements, whose values rest on estimated surface energies, were 0.27 J/m² off (root mean square), but the 24 of a metal on a carbide, nitride or boride, mostly measured as liquid drops and then raised by 28% (the median by which the solid metals' calculated surface energies exceed their liquids' measured surface tensions), were 1.3 J/m² too high on average, and their differences hardly beat predicting none (1.15 against 1.26 J/m²). The work functions of 41 faces, nearly all of elements, were 0.31 eV off, and 0.11 eV too low on average. Works between other compounds, and the distance, are unchecked. About a fifth of the library was added after this comparison: most of its magnets, ordered alloys and semimetals, every crystal of over 24 atoms, and those with Pr, Nd or a noble gas.", "properties": {"work of separation": {"bar": "missed, with an error in a change of 1.18 J/m², against a bar of 0.45 and 1.44 for predicting no change", "least_change_taken_as_resolved": "1.45 J/m²"}, "contact potential": {"bar": "missed, with an error in a change of 0.41 eV, against a bar of 0.30 and 0.82 for predicting no change", "least_change_taken_as_resolved": "0.45 eV"}}}, "warnings": ["The 4f electrons of Nd are held in the core, as for a trivalent atom, by pslibrary's PAW files with an added f projector that was set by agreement with VASP.", "Nothing tests how far the two crystals would react in time, or whether this interface could be grown. Other faces, endings or oxygen contents can give very different values."], "substrate": {"formula": "NdB6", "space_group": "Pm-3m", "lattice_lengths_A": [4.124, 4.124, 4.124], "face": "(111)", "cells_in_the_ending": 1, "outer_planes_before_relaxing": "B₃, Nd at 0.5 Å, B₃ at 1.0 Å, B₃ at 2.4 Å", "on_the_relaxed_bare_face": "each element's outermost atom lies at a depth of 0.0 Å for B and 0.5 Å for Nd", "bare_work_function_eV": 4.1}, "film": {"formula": "TaRu", "space_group": "P4/mmm", "lattice_lengths_A": [3.042, 3.042, 3.378], "face": "(111)", "cells_in_the_ending": 1, "outer_planes_before_relaxing": "Ru, Ta at 0.9 Å, Ru at 1.8 Å, Ta at 2.7 Å", "on_the_relaxed_bare_face": "each element's outermost atom lies at a depth of 0.0 Å for Ru and 0.6 Å for Ta", "note": "The lattice lengths are the unstrained crystal's, and the bare levels the strained film's.", "bare_work_function_eV": 4.66}, "fit": "7 cells of TaRu(111) on 4 of NdB₆(111), with [21-3] along [10-1], in 117.8 Å² and 238 atoms; the film is strained by +2.5% and −4.7% in the plane and +1.5% along its normal", "values": {"work_of_separation_J_per_m2": 3.27, "shortest_distance_across_A": 2.12, "contact_potential_eV": 0.56}, "standard_errors": {"work_of_separation_J_per_m2": 0.09, "contact_potential_eV": 0.83}, "definitions": {"work_of_separation_J_per_m2": "The energy to part the interface into two relaxed slabs, with the film still strained.", "shortest_distance_across_A": "The shortest distance between an atom of the substrate and one of the film.", "contact_potential_eV": "The film's work function less the substrate's, on the bare faces that join.", "standard_errors": "Rough allowances for tied endings, a field in a slab, charge in r²SCAN's bands or a semimetal's gap on the k-mesh. They aren't statistical, and leave out the method's own error."}, "search": ["the learned potential PET-MAD, with D3's dispersion, relaxed 32 placings of 2 pairs of endings, and has a work of separation of 3.13 J/m² for this one", "NdB₆ ends, before relaxing and in one cell of its face, in B₃, Nd at 0.5 Å, B₃ at 1.0 Å, B₃ at 2.4 Å", "TaRu ends, before relaxing and in one cell of its face, in Ru, Ta at 0.9 Å, Ru at 1.8 Å, Ta at 2.7 Å", "the potential has no spin, and was given La in place of Nd"], "other_endings": ["in the same DFT with TaRu ending in Ta, Ru at 0.9 Å, Ta at 1.8 Å, Ru at 2.7 Å, which ranks 0.17 J/m² behind: contact potential −1.09 eV and work of separation 3.08 J/m², with a bare work function of 3.01 eV for TaRu and Ta–B nearest across (its joined cell's furthest atom, of Ta, moved 1.09 Å)", "another pair of endings ties with the first, in this ranking or in the potential's alone, so its values could have come first"], "bonding": "shortest distance across 2.12 Å (Ru–B, the film's atom first); contacts within 1.17 times their covalent radii and 0.7 Å of both atoms' shortest: Ru–B 12.7 per nm² at 2.12–2.58 Å, Ta–B 7.6 per nm² at 2.34–2.70 Å, Ru–Nd 2.5 per nm² at 2.79–2.80 Å, Ta–Nd 0.8 per nm² at 3.10 Å", "structure": {"cell_A": [[11.665, 0.0, 0.0], [-5.833, 10.102, 0.0], [0.0, 0.0, 38.4]], "symbols": "B B B Nd B B B B B B Nd B B B B B B Nd B B B B B B Nd B B B B B B Nd B B B B B B Nd B B B B B B Nd B B B B B B Nd B B B B B B Nd B B B B B B Nd B B B B B B Nd B B B B B B Nd B B B B B B Nd B B B B B B Nd B B B B B B Nd B B B B B B Nd B B B B B B Nd B B B B B B Nd B B B B B B Nd B B B B B B Nd B B B Ta Ru Ta Ru Ta Ru Ta Ru Ta Ru Ta Ru Ta Ru Ta Ru Ta Ru Ta Ru Ta Ru Ta Ru Ta Ru Ta Ru Ta Ru Ta Ru Ta Ru Ta Ru Ta Ru Ta Ru Ta Ru Ta Ru Ta Ru Ta Ru Ta Ru Ta Ru Ta Ru Ta Ru Ta Ru Ta Ru Ta Ru Ta Ru Ta Ru Ta Ru Ta Ru Ta Ru Ta Ru Ta Ru Ta Ru Ta Ru Ta Ru Ta Ru Ta Ru Ta Ru Ta Ru Ta Ru Ta Ru Ta Ru Ta Ru", "substrate_atoms": 140, "positions_from_the_learned_potential_A": [[5.03, 0.46, 7.44], [2.92, 4.12, 7.43], [0.81, 0.46, 7.43], [-0.01, 3.37, 7.85], [3.78, 1.19, 8.18], [2.92, 2.67, 8.17], [2.06, 1.19, 8.18], [2.05, 2.19, 9.65], [2.92, 0.69, 9.66], [3.78, 2.18, 9.66], [8.75, 5.05, 10.21], [0.88, 2.86, 10.63], [-0.0, 4.38, 10.64], [-0.88, 2.86, 10.64], [-0.87, 3.87, 12.08], [0.0, 2.36, 12.08], [0.87, 3.87, 12.08], [2.92, 1.68, 12.6], [-2.04, 4.55, 13.07], [-0.01, 1.0, 13.06], [2.03, 4.57, 13.06], [4.97, 0.53, 14.47], [2.89, 4.05, 14.47], [0.88, 0.48, 14.47], [-0.0, 3.34, 15.14], [3.8, 1.21, 15.42], [2.89, 2.7, 15.42], [2.05, 1.16, 15.42], [2.02, 2.14, 16.85], [2.97, 0.69, 16.85], [3.75, 2.23, 16.85], [5.82, 9.96, 17.23], [0.91, 2.77, 17.9], [0.12, 4.25, 17.93], [-0.83, 2.73, 18.13], [2.11, 5.51, 7.44], [0.0, 9.17, 7.43], [-2.11, 5.52, 7.43], [-2.92, 8.42, 7.85], [0.86, 6.24, 8.18], [0.0, 7.72, 8.17], [-0.86, 6.24, 8.18], [-0.87, 7.24, 9.65], [-0.0, 5.74, 9.66], [0.86, 7.24, 9.66], [5.83, 10.1, 10.21], [-2.04, 7.91, 10.63], [-2.92, 9.43, 10.64], [-3.8, 7.91, 10.64], [-3.79, 8.92, 12.08], [-2.92, 7.41, 12.08], [-2.04, 8.92, 12.08], [0.0, 6.73, 12.6], [-4.97, 9.59, 13.05], [-2.92, 6.07, 13.07], [-0.87, 9.6, 13.06], [2.01, 5.58, 14.49], [-0.01, 9.1, 14.51], [-2.05, 5.56, 14.5], [-2.89, 8.42, 15.15], [0.82, 6.24, 15.49], [-0.06, 7.74, 15.53], [-0.92, 6.23, 15.54], [-0.9, 7.18, 17.07], [-0.01, 5.65, 16.96], [0.83, 7.24, 16.94], [8.75, 5.05, 17.19], [-1.96, 8.02, 18.12], [-2.86, 9.51, 17.91], [-3.75, 8.08, 17.93], [10.86, 0.46, 7.44], [8.75, 4.12, 7.43], [6.64, 0.46, 7.43], [5.83, 3.37, 7.85], [9.61, 1.19, 8.18], [8.75, 2.67, 8.17], [7.89, 1.19, 8.18], [7.88, 2.19, 9.65], [8.75, 0.69, 9.66], [9.61, 2.18, 9.66], [2.92, 5.05, 10.21], [6.71, 2.86, 10.63], [5.83, 4.38, 10.64], [4.95, 2.86, 10.64], [4.96, 3.87, 12.08], [5.83, 2.36, 12.08], [6.7, 3.87, 12.08], [8.75, 1.68, 12.6], [3.79, 4.56, 13.06], [5.85, 1.01, 13.05], [7.87, 4.55, 13.07], [10.79, 0.52, 14.51], [8.76, 4.05, 14.5], [6.73, 0.52, 14.48], [5.82, 3.38, 15.15], [9.64, 1.23, 15.52], [8.77, 2.73, 15.53], [7.9, 1.22, 15.48], [7.82, 2.23, 16.96], [8.77, 0.71, 16.94], [9.58, 2.24, 17.06], [5.96, 0.07, 17.23], [6.54, 2.82, 17.94], [5.7, 4.4, 18.12], [4.86, 2.87, 17.9], [7.94, 5.51, 7.44], [5.84, 9.17, 7.43], [3.72, 5.52, 7.43], [2.91, 8.42, 7.85], [6.69, 6.24, 8.18], [5.83, 7.72, 8.17], [4.97, 6.24, 8.18], [4.97, 7.24, 9.65], [5.83, 5.74, 9.66], [6.7, 7.24, 9.66], [0.0, 10.1, 10.21], [3.79, 7.91, 10.63], [2.91, 9.43, 10.64], [2.04, 7.91, 10.64], [2.04, 8.92, 12.08], [2.92, 7.41, 12.08], [3.79, 8.92, 12.08], [5.83, 6.73, 12.6], [0.88, 9.59, 13.07], [2.92, 6.08, 13.07], [4.94, 9.6, 13.07], [7.87, 5.55, 14.5], [5.83, 9.06, 14.48], [3.79, 5.55, 14.51], [2.92, 8.41, 15.11], [6.73, 6.2, 15.53], [5.84, 7.7, 15.48], [4.99, 6.19, 15.53], [4.98, 7.21, 16.94], [5.89, 5.74, 17.07], [6.77, 7.27, 16.95], [2.79, 5.12, 17.23], [3.75, 7.86, 17.8], [2.98, 9.42, 17.8], [2.01, 7.98, 17.81], [0.53, 7.96, 30.97], [-1.13, 9.88, 30.15], [-1.97, 7.48, 29.49], [0.54, 7.96, 28.39], [-1.13, 9.88, 27.52], [-1.98, 7.48, 26.64], [0.51, 7.96, 25.68], [-1.24, 9.86, 24.76], [-2.07, 7.45, 23.87], [0.4, 7.93, 22.89], [-1.26, 9.85, 22.01], [-2.12, 7.48, 21.19], [0.42, 7.9, 19.93], [-1.3, 9.78, 19.53], [-3.63, 9.41, 30.97], [0.53, 1.22, 30.15], [5.53, 8.92, 29.49], [-3.63, 9.4, 28.39], [0.53, 1.22, 27.52], [5.52, 8.92, 26.64], [-3.66, 9.4, 25.68], [0.43, 1.2, 24.76], [5.43, 8.91, 23.89], [-3.76, 9.39, 22.95], [0.43, 1.23, 22.01], [5.4, 8.94, 21.19], [-3.82, 9.34, 20.02], [0.38, 1.29, 19.54], [9.7, 0.75, 30.97], [8.03, 2.66, 30.15], [7.2, 0.26, 29.49], [9.7, 0.74, 28.39], [8.03, 2.67, 27.52], [7.19, 0.26, 26.64], [9.68, 0.74, 25.68], [7.93, 2.65, 24.76], [7.1, 0.24, 23.89], [9.59, 0.75, 22.89], [7.92, 2.59, 21.98], [7.06, 0.2, 21.19], [9.56, 0.75, 19.95], [8.03, 2.76, 19.47], [5.53, 2.19, 30.97], [3.87, 4.11, 30.15], [3.03, 1.7, 29.49], [5.53, 2.19, 28.39], [3.86, 4.11, 27.52], [3.02, 1.7, 26.64], [5.51, 2.18, 25.68], [3.76, 4.09, 24.76], [2.93, 1.69, 23.88], [5.42, 2.15, 22.95], [3.77, 4.08, 22.01], [2.92, 1.68, 21.21], [5.49, 2.12, 20.02], [3.84, 4.08, 19.53], [1.37, 3.63, 30.97], [-0.3, 5.55, 30.15], [-1.13, 3.15, 29.49], [1.37, 3.63, 28.39], [-0.3, 5.55, 27.52], [-1.14, 3.15, 26.64], [1.34, 3.63, 25.68], [-0.41, 5.53, 24.76], [-1.23, 3.14, 23.87], [1.27, 3.62, 22.95], [-0.36, 5.57, 21.98], [-1.21, 3.15, 21.2], [1.26, 3.69, 20.02], [-0.57, 5.56, 19.47], [-2.8, 5.08, 30.97], [7.2, 6.99, 30.15], [6.37, 4.59, 29.49], [-2.8, 5.07, 28.39], [7.2, 7.0, 27.52], [6.36, 4.59, 26.64], [-2.82, 5.07, 25.68], [7.09, 6.98, 24.76], [6.27, 4.57, 23.87], [-2.91, 5.05, 22.96], [7.04, 7.0, 21.97], [6.25, 4.52, 21.19], [-2.91, 5.05, 20.29], [7.14, 6.82, 19.47], [4.7, 6.52, 30.97], [3.03, 8.44, 30.15], [2.2, 6.03, 29.49], [4.7, 6.52, 28.39], [3.03, 8.44, 27.52], [2.19, 6.03, 26.64], [4.68, 6.51, 25.68], [2.93, 8.42, 24.76], [2.11, 6.02, 23.89], [4.61, 6.48, 22.89], [2.92, 8.42, 22.12], [2.13, 6.02, 21.18], [4.62, 6.5, 19.94], [2.93, 8.42, 19.65]], "relaxed_positions_A": [[5.03, 0.46, 7.44], [2.92, 4.12, 7.43], [0.81, 0.46, 7.43], [-0.01, 3.37, 7.85], [3.78, 1.19, 8.18], [2.92, 2.67, 8.17], [2.06, 1.19, 8.18], [2.05, 2.19, 9.65], [2.92, 0.69, 9.66], [3.78, 2.18, 9.66], [8.75, 5.05, 10.21], [0.88, 2.86, 10.63], [-0.0, 4.38, 10.64], [-0.88, 2.86, 10.64], [-0.87, 3.87, 12.08], [0.0, 2.36, 12.08], [0.87, 3.87, 12.08], [2.92, 1.68, 12.6], [-2.04, 4.55, 13.04], [-0.01, 1.01, 13.04], [2.04, 4.56, 13.03], [4.97, 0.52, 14.45], [2.9, 4.04, 14.45], [0.88, 0.49, 14.45], [0.01, 3.33, 15.1], [3.81, 1.21, 15.38], [2.89, 2.69, 15.38], [2.06, 1.15, 15.38], [2.03, 2.14, 16.82], [2.96, 0.68, 16.82], [3.76, 2.22, 16.82], [5.83, 9.94, 17.16], [0.89, 2.74, 17.86], [0.11, 4.25, 17.86], [-0.82, 2.74, 18.01], [2.11, 5.51, 7.44], [0.0, 9.17, 7.43], [-2.11, 5.52, 7.43], [-2.92, 8.42, 7.85], [0.86, 6.24, 8.18], [0.0, 7.72, 8.17], [-0.86, 6.24, 8.18], [-0.87, 7.24, 9.65], [-0.0, 5.74, 9.66], [0.86, 7.24, 9.66], [5.83, 10.1, 10.21], [-2.04, 7.91, 10.63], [-2.92, 9.43, 10.64], [-3.8, 7.91, 10.64], [-3.79, 8.92, 12.08], [-2.92, 7.41, 12.08], [-2.04, 8.92, 12.08], [0.0, 6.73, 12.6], [-4.97, 9.59, 13.03], [-2.92, 6.07, 13.04], [-0.87, 9.59, 13.04], [2.02, 5.57, 14.46], [-0.01, 9.08, 14.48], [-2.04, 5.56, 14.46], [-2.88, 8.43, 15.1], [0.84, 6.22, 15.45], [-0.05, 7.73, 15.47], [-0.91, 6.21, 15.48], [-0.9, 7.19, 16.99], [-0.0, 5.64, 16.9], [0.84, 7.24, 16.88], [8.75, 5.06, 17.14], [-1.96, 8.02, 18.0], [-2.82, 9.5, 17.86], [-3.73, 8.06, 17.86], [10.86, 0.46, 7.44], [8.75, 4.12, 7.43], [6.64, 0.46, 7.43], [5.83, 3.37, 7.85], [9.61, 1.19, 8.18], [8.75, 2.67, 8.17], [7.89, 1.19, 8.18], [7.88, 2.19, 9.65], [8.75, 0.69, 9.66], [9.61, 2.18, 9.66], [2.92, 5.05, 10.21], [6.71, 2.86, 10.63], [5.83, 4.38, 10.64], [4.95, 2.86, 10.64], [4.96, 3.87, 12.08], [5.83, 2.36, 12.08], [6.7, 3.87, 12.08], [8.75, 1.68, 12.6], [3.79, 4.56, 13.04], [5.85, 1.01, 13.03], [7.87, 4.54, 13.04], [10.79, 0.52, 14.49], [8.75, 4.04, 14.46], [6.74, 0.51, 14.47], [5.81, 3.38, 15.11], [9.65, 1.23, 15.48], [8.76, 2.74, 15.48], [7.89, 1.21, 15.45], [7.81, 2.23, 16.9], [8.78, 0.7, 16.89], [9.6, 2.25, 17.0], [5.98, 0.07, 17.16], [6.55, 2.83, 17.87], [5.7, 4.39, 18.0], [4.85, 2.9, 17.86], [7.94, 5.51, 7.44], [5.84, 9.17, 7.43], [3.72, 5.52, 7.43], [2.91, 8.42, 7.85], [6.69, 6.24, 8.18], [5.83, 7.72, 8.17], [4.97, 6.24, 8.18], [4.97, 7.24, 9.65], [5.83, 5.74, 9.66], [6.7, 7.24, 9.66], [0.0, 10.1, 10.21], [3.79, 7.91, 10.63], [2.91, 9.43, 10.64], [2.04, 7.91, 10.64], [2.04, 8.92, 12.08], [2.92, 7.41, 12.08], [3.79, 8.92, 12.08], [5.83, 6.73, 12.6], [0.89, 9.59, 13.05], [2.93, 6.08, 13.05], [4.94, 9.59, 13.05], [7.88, 5.56, 14.46], [5.83, 9.06, 14.46], [3.8, 5.55, 14.49], [2.92, 8.42, 15.06], [6.74, 6.2, 15.48], [5.85, 7.72, 15.45], [4.99, 6.18, 15.48], [4.98, 7.2, 16.89], [5.9, 5.72, 16.99], [6.79, 7.28, 16.89], [2.79, 5.14, 17.16], [3.74, 7.84, 17.75], [3.01, 9.41, 17.75], [2.01, 7.99, 17.74], [0.56, 7.97, 30.95], [-1.1, 9.88, 30.12], [-1.94, 7.48, 29.46], [0.56, 7.96, 28.37], [-1.11, 9.89, 27.49], [-1.95, 7.48, 26.62], [0.54, 7.96, 25.65], [-1.21, 9.87, 24.73], [-2.07, 7.46, 23.84], [0.37, 7.91, 22.84], [-1.27, 9.85, 21.98], [-2.14, 7.48, 21.2], [0.4, 7.9, 19.91], [-1.29, 9.79, 19.52], [-3.6, 9.41, 30.95], [0.56, 1.23, 30.12], [5.56, 8.92, 29.46], [-3.6, 9.41, 28.37], [0.56, 1.23, 27.49], [5.55, 8.92, 26.62], [-3.63, 9.4, 25.65], [0.46, 1.21, 24.73], [5.43, 8.91, 23.85], [-3.78, 9.39, 22.91], [0.42, 1.22, 21.99], [5.38, 8.93, 21.17], [-3.83, 9.34, 19.96], [0.38, 1.27, 19.53], [9.73, 0.75, 30.95], [8.06, 2.67, 30.12], [7.23, 0.26, 29.46], [9.73, 0.75, 28.37], [8.06, 2.67, 27.49], [7.22, 0.26, 26.62], [9.71, 0.74, 25.65], [7.95, 2.65, 24.73], [7.1, 0.22, 23.84], [9.57, 0.74, 22.86], [7.91, 2.59, 21.95], [7.07, 0.2, 21.16], [9.55, 0.74, 19.91], [8.05, 2.78, 19.41], [5.56, 2.19, 30.95], [3.9, 4.11, 30.12], [3.06, 1.71, 29.46], [5.56, 2.19, 28.37], [3.89, 4.11, 27.49], [3.05, 1.71, 26.62], [5.54, 2.19, 25.65], [3.79, 4.09, 24.73], [2.94, 1.68, 23.84], [5.42, 2.12, 22.92], [3.77, 4.07, 21.99], [2.91, 1.68, 21.19], [5.49, 2.11, 19.96], [3.83, 4.08, 19.53], [1.4, 3.64, 30.95], [-0.27, 5.55, 30.12], [-1.1, 3.15, 29.46], [1.4, 3.63, 28.37], [-0.27, 5.56, 27.49], [-1.11, 3.15, 26.62], [1.37, 3.63, 25.65], [-0.38, 5.54, 24.73], [-1.22, 3.13, 23.84], [1.28, 3.62, 22.92], [-0.37, 5.54, 21.95], [-1.21, 3.15, 21.21], [1.27, 3.69, 19.96], [-0.6, 5.57, 19.41], [-2.77, 5.08, 30.95], [7.23, 7.0, 30.12], [6.4, 4.59, 29.46], [-2.77, 5.08, 28.37], [7.23, 7.0, 27.49], [6.39, 4.59, 26.62], [-2.79, 5.07, 25.65], [7.12, 6.98, 24.73], [6.29, 4.57, 23.84], [-2.91, 5.05, 22.93], [7.04, 7.01, 21.95], [6.25, 4.51, 21.22], [-2.92, 5.05, 20.24], [7.12, 6.79, 19.4], [4.73, 6.52, 30.95], [3.06, 8.44, 30.12], [2.23, 6.04, 29.46], [4.73, 6.52, 28.37], [3.06, 8.44, 27.49], [2.22, 6.04, 26.62], [4.71, 6.52, 25.65], [2.96, 8.42, 24.73], [2.11, 6.03, 23.85], [4.6, 6.47, 22.86], [2.91, 8.41, 22.08], [2.12, 6.01, 21.16], [4.61, 6.5, 19.92], [2.91, 8.41, 19.62]], "largest_force_eV_per_A": 0.056}, "run_times": ["structure search with the learned potential PET-MAD and D3 (238 atoms): 533 s on 16 vCPUs (AMD EPYC).", "r²SCAN+rVV10 relaxation of a slab in our DFT code, 5 runs (98 to 238 atoms): 163 to 1,150 s each on 16 vCPUs (AMD EPYC, Intel Xeon).", "r²SCAN+rVV10 single point of a slab in our DFT code, 2 runs (238 atoms): 402 to 437 s each on 60 vCPUs (AMD EPYC, Intel Xeon).", "r²SCAN+rVV10 single point of a slab in our DFT code, 3 runs (98 to 140 atoms): 74 to 238 s each on 16 vCPUs (AMD EPYC)."]}